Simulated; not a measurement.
{"material": "amorphous Al₆₂Si₂₀B₁₈ oxide", "family": "silicate glasses and oxynitrides", "design": {"base": "Al", "second": "B", "second_percent": 18, "third": "Si", "third_percent": 20, "fourth": null, "fourth_percent": 0, "nitrogen": 0}, "nominal_atomic_percent": {"Al": 23.85, "B": 6.92, "O": 61.54, "Si": 7.69}, "method": "One cell of this glass, which learned potentials quenched from the melt and DFT then relaxed. One cell's values scatter about the glass's. Springs kept the hot anions from pairing. So fast a quench leaves more disorder than a real glass has, and the composition may really crystallise or unmix. VASP then calculated the cells in r²SCAN+rVV10 at one k-point, without spin. A cell counts as relaxed if no force is over 0.15 eV/Å. A learned potential proposes how the ions follow a strain or a field, and directions in which it slides are pinned. That can leave one cell's modulus a fifth too high. The moduli are Voigt's averages, an upper bound. Neighbours are counted within 1.32 times the cation's usual distance to its three nearest anions, and their means are over the cations. The mean bond length averages each kind of bond's median. The formation energy is from the elements' crystals and molecules, whose runs had their own cutoff and k-meshes, with no correction. The electrons' responses are plain r²SCAN's. The spectrum is of independent electrons on a finer mesh, with the empty bands raised by HSE06's shift. Tauc's line is fitted where α is 30,000 to 200,000 per cm, and no gap is given where it ends well below the cells' lowest transitions. The index is at 633 nm, from ε∞ in a finite field, with that spectrum's dispersion.", "check_against_measurements": {"summary": "Against measurements on dense films and bulk glasses of oxides and oxynitrides, this method's mean error, and its root-mean-square error in a change, were: density 1% low and 5% (45 cases); Young's modulus 18% low and 21% (29 cases); index 1% high and 3% (34 cases); dielectric constant κ 3% low and 37% (76 cases); Tauc gap 13% low and 23% (31 cases, and 1 with no value). Over amorphous materials of all sorts, they were 1% high and 2% for 50 bond lengths, and 1% high and 13% for 53 coordination numbers. No formation energy or thermal conductivity was compared.", "properties": {"density": {"bar": "met", "least_change_taken_as_resolved": "12%"}, "Young's modulus": {"bar": "missed, with an error in a change of 21% (23% among films), against a bar of 11% and 64% for predicting no change", "least_change_taken_as_resolved": "26%"}, "refractive index": {"bar": "missed, with an error in a change of 4.1% among films, against a bar of 3.5% and 19% for predicting no change", "least_change_taken_as_resolved": "7%"}, "dielectric constant κ": {"bar": "missed, with an error in a change of 37% (45% among films), against a bar of 15% and 90% for predicting no change", "least_change_taken_as_resolved": "57%"}, "Tauc gap": {"bar": "missed, with an error in a change of 23%, against a bar of 9% and 39% for predicting no change", "least_change_taken_as_resolved": "26%"}, "mean bond length": {"bar": "missed, with an error in a change of 2.7% among films, against a bar of 2% and 22% for predicting no change", "least_change_taken_as_resolved": "4%"}, "mean coordination number": {"bar": "missed, with an error in a change of 13% (15% among films), against a bar of 10% and 69% for predicting no change", "least_change_taken_as_resolved": "17%"}}}, "atoms_in_the_cell": {"Al": 23, "B": 7, "O": 61, "Si": 8}, "density_g_per_cm3": 2.661, "youngs_modulus_gpa": 105.486, "mean_coordination": 4.158, "mean_bond_length_angstrom": 1.708, "formation_energy_ev_per_atom": -3.013, "static_dielectric_constant": 5.796, "refractive_index": 1.577, "tauc_gap_ev": 6.408, "bulk_modulus_gpa": 72.415, "shear_modulus_gpa": 41.952, "electronic_dielectric_constant": 2.455, "hse06_gap_between_levels_at_gamma_ev": 5.881, "failures": [], "structure_from_the_learned_potential": {"cubic_cell_side_angstrom": 10.596, "positions_angstrom": {"Al": [[7.558, 6.261, 6.357], [2.108, 9.472, 0.897], [1.829, 2.121, 0.706], [4.019, 7.784, 1.979], [6.814, 1.9, 2.239], [0.38, 10.393, 9.771], [5.011, 5.76, 7.954], [0.23, 6.486, 7.032], [6.586, 8.681, 5.742], [3.795, 6.911, 10.059], [0.12, 5.923, 2.383], [8.357, 10.552, 4.035], [7.71, 3.271, 0.323], [9.674, 1.84, 6.069], [9.768, 2.653, 2.815], [9.586, 4.627, 4.598], [7.901, 0.174, 10.511], [7.05, 0.846, 6.985], [4.16, 1.934, 6.179], [6.835, 3.688, 6.266], [1.478, 9.504, 3.584], [6.243, 8.595, 8.402], [5.701, 5.928, 3.962]], "B": [[0.578, 3.984, 7.036], [3.027, 7.233, 6.474], [10.339, 0.575, 1.715], [7.317, 8.559, 0.436], [0.418, 10.443, 7.113], [8.31, 2.338, 8.525], [2.799, 5.833, 3.511]], "O": [[7.152, 7.217, 0.422], [9.569, 2.805, 4.6], [0.785, 10.237, 2.064], [0.01, 4.9, 6.127], [9.714, 0.315, 0.326], [2.659, 4.897, 4.515], [3.595, 3.513, 6.79], [1.545, 9.675, 7.305], [6.947, 9.288, 9.83], [2.506, 10.058, 4.822], [8.17, 0.744, 5.605], [0.271, 1.968, 1.573], [1.884, 0.468, 10.51], [5.498, 9.639, 4.786], [1.832, 6.15, 2.661], [6.685, 4.65, 0.142], [2.579, 8.708, 2.47], [10.368, 6.505, 0.793], [6.442, 6.986, 5.118], [5.925, 2.153, 6.459], [0.331, 2.712, 7.068], [8.274, 2.721, 7.166], [9.357, 7.103, 6.131], [9.423, 0.746, 2.864], [5.007, 7.336, 8.789], [1.721, 7.067, 6.376], [5.459, 8.677, 2.348], [7.979, 4.782, 5.398], [4.324, 0.409, 2.703], [9.567, 6.434, 3.731], [3.685, 2.221, 4.544], [6.494, 5.064, 7.389], [3.839, 5.131, 9.124], [0.16, 8.637, 4.264], [8.717, 3.122, 9.516], [2.926, 2.447, 1.962], [7.182, 7.682, 7.283], [7.922, 9.42, 1.236], [3.704, 0.489, 6.952], [3.679, 8.412, 6.567], [5.314, 4.517, 5.031], [1.918, 3.469, 10.184], [6.857, 0.37, 3.134], [0.833, 8.71, 10.325], [3.894, 6.06, 6.526], [10.364, 4.325, 2.946], [6.968, 1.574, 0.504], [1.344, 4.764, 7.941], [3.452, 8.428, 0.265], [4.035, 6.504, 3.422], [8.199, 8.85, 4.602], [6.291, 9.879, 7.179], [1.978, 6.282, 9.963], [8.189, 3.037, 2.049], [0.078, 0.388, 5.936], [6.637, 5.709, 2.567], [4.718, 6.368, 0.892], [10.26, 0.053, 8.245], [5.437, 2.785, 2.691], [10.387, 6.907, 8.669], [7.77, 1.058, 8.691]], "Si": [[0.471, 7.115, 10.094], [2.865, 9.868, 6.354], [9.488, 7.799, 4.638], [6.336, 5.941, 1.025], [4.047, 2.014, 2.995], [5.466, 9.998, 3.243], [2.251, 4.713, 9.296], [3.784, 4.57, 5.621]]}}, "structure_relaxed_by_dft": {"cubic_cell_side_angstrom": 10.579, "positions_angstrom": {"Al": [[7.557, 6.249, 6.356], [2.106, 9.461, 0.897], [1.82, 2.125, 0.704], [4.006, 7.766, 1.979], [6.792, 1.903, 2.235], [0.375, 10.376, 9.75], [5.02, 5.75, 7.952], [0.239, 6.47, 7.017], [6.566, 8.664, 5.742], [3.785, 6.908, 10.038], [0.118, 5.92, 2.378], [8.339, 10.533, 4.028], [7.692, 3.271, 0.319], [9.669, 1.831, 6.052], [9.75, 2.654, 2.805], [9.573, 4.621, 4.581], [7.886, 0.176, 10.488], [7.044, 0.84, 6.979], [4.159, 1.928, 6.19], [6.833, 3.684, 6.253], [1.475, 9.497, 3.58], [6.235, 8.587, 8.398], [5.701, 5.91, 3.963]], "B": [[0.586, 3.971, 7.011], [3.032, 7.211, 6.459], [10.312, 0.571, 1.708], [7.306, 8.546, 0.451], [0.418, 10.413, 7.089], [8.32, 2.339, 8.514], [2.798, 5.82, 3.506]], "O": [[7.134, 7.203, 0.413], [9.552, 2.8, 4.589], [0.784, 10.222, 2.061], [0.013, 4.888, 6.103], [9.691, 0.315, 0.318], [2.658, 4.881, 4.512], [3.591, 3.503, 6.802], [1.548, 9.642, 7.296], [6.929, 9.289, 9.826], [2.504, 10.053, 4.818], [8.159, 0.739, 5.599], [0.262, 1.968, 1.563], [1.877, 0.472, 10.491], [5.477, 9.622, 4.782], [1.832, 6.136, 2.646], [6.659, 4.64, 0.128], [2.577, 8.697, 2.475], [10.338, 6.491, 0.788], [6.434, 6.975, 5.116], [5.924, 2.15, 6.454], [0.35, 2.694, 7.049], [8.284, 2.721, 7.152], [9.345, 7.094, 6.124], [9.4, 0.744, 2.859], [5.003, 7.328, 8.78], [1.725, 7.049, 6.352], [5.446, 8.671, 2.332], [7.968, 4.778, 5.378], [4.308, 0.42, 2.699], [9.554, 6.426, 3.726], [3.677, 2.227, 4.556], [6.498, 5.047, 7.387], [3.836, 5.129, 9.113], [0.156, 8.633, 4.252], [8.723, 3.122, 9.513], [2.898, 2.457, 1.978], [7.172, 7.666, 7.287], [7.922, 9.405, 1.248], [3.699, 0.486, 6.963], [3.69, 8.392, 6.55], [5.315, 4.499, 5.027], [1.907, 3.466, 10.164], [6.837, 0.378, 3.136], [0.823, 8.698, 10.31], [3.899, 6.038, 6.524], [10.348, 4.321, 2.933], [6.951, 1.577, 0.5], [1.34, 4.767, 7.92], [3.438, 8.417, 0.266], [4.038, 6.492, 3.422], [8.177, 8.837, 4.596], [6.28, 9.863, 7.17], [1.969, 6.279, 9.941], [8.169, 3.038, 2.045], [0.086, 0.378, 5.907], [6.632, 5.704, 2.564], [4.701, 6.358, 0.891], [10.239, 0.051, 8.22], [5.421, 2.792, 2.691], [10.358, 6.892, 8.647], [7.768, 1.059, 8.68]], "Si": [[0.461, 7.104, 10.073], [2.873, 9.845, 6.347], [9.471, 7.792, 4.632], [6.318, 5.929, 1.02], [4.029, 2.024, 3.001], [5.448, 9.986, 3.239], [2.249, 4.709, 9.275], [3.782, 4.55, 5.619]]}}, "run_times": ["melt and quench on the learned potential PET-MAD-S 1.6 (with VASP's single points, to correct its pressure), 6 runs (96 to 104 atoms): 4,361 to 8,158 s each on 4 vCPUs (AMD EPYC, Intel Xeon).", "r²SCAN+rVV10 relaxation in VASP, 6 runs (96 to 104 atoms): 251 to 376 s each on 16 vCPUs (AMD EPYC, Intel Xeon).", "r²SCAN response to a field in VASP, 4 runs (96 to 104 atoms): 548 to 1,813 s each on 16 vCPUs (AMD EPYC, Intel Xeon).", "r²SCAN response to a field in VASP (again, by damped steps, as the Born charges had missed their sum rule) (104 atoms): 2,202 s on 16 vCPUs (AMD EPYC).", "r²SCAN+rVV10 force constants in VASP, 4 runs (96 to 104 atoms): 328 to 781 s each on 16 vCPUs (AMD EPYC).", "r²SCAN+rVV10 elastic constants in VASP, 6 runs (96 to 104 atoms): 564 to 1,057 s each on 16 vCPUs (AMD EPYC, Intel Xeon).", "HSE06 levels in VASP, 4 runs (96 to 104 atoms): 69 to 129 s each on 16 vCPUs (AMD EPYC, Intel Xeon).", "r²SCAN optical spectrum in VASP, 4 runs (96 to 104 atoms): 434 to 517 s each on 16 vCPUs (AMD EPYC)."]}